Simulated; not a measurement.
{"formula": "NbV", "space_group": "Pm-3m", "property": "magnetic ground state among collinear orders", "method": {"name": "r²SCAN", "program": "dft", "known_error": "On metals of V to Ni other than oxides and halides in our tests, it told rightly whether a magnet has a net moment or is an antiferromagnet in 82 of 96, made strong magnets' net moments 14% too large on average, and gave moments to 13 of 22 that have no magnetic order. Its competing phases and elements may have used any of our builds. Put on one zero, their energies agreed within 0.13 meV per atom in nine of ten, but about one magnetic run in fifty ended in another state."}, "notes": ["The moments are spins alone, and a site's is that within a sphere whose radius is about 0.4 of its atom's shortest bond.", "Plain r²SCAN's moments in the antiferromagnetic metals that we tested were about right where the measured ones are large, but 1 to 2 μB too high where those are about 2 μB or less. Plain r²SCAN also gives moments, small or large, to many metals that have no magnetic order."], "caution": "Some of these results are doubtful; see the notes after them.", "structure": {"cell": {"a": 3.178}, "sites": [["Nb", "1a", 0, 0, 0], ["V", "1b", 0.5, 0.5, 0.5]], "relaxed_in": "r²SCAN", "starting_structure": "a calculated one from the Open Quantum Materials Database"}, "values": {"magnetic_order": "antiferromagnetic", "kind_of_order_is_decided_in_this_method": true, "net_moment_μB_per_formula_unit": 0.0, "site_moments_μB": {"V": [1.25, -1.25]}, "list_of_orders": [{"order": "the ground state's order (spins opposed in all of the V–V pairs at 3.17 Å)", "energy_meV_per_magnetic_atom": -25}, {"order": "spins opposed in half of the V–V pairs at 3.17 Å", "energy_meV_per_magnetic_atom": -10.0}, {"order": "parallel spins", "energy_meV_per_magnetic_atom": 0}, {"order": "spins opposed in 2/3 of the V–V pairs at 3.17 Å (1.0 μB on V)", "energy_meV_per_magnetic_atom": 18.6}]}, "ground_state": {"method": "r²SCAN", "program": "dft", "energy_above_hull_meV_per_atom": 77}, "notes_on_the_results": {"notes": ["By their coarse meshes of k-points, the list's energies can be several meV off.", "Spins are opposed in all of the V–V pairs at 3.18 Å and in none at 4.49 Å. The spins form alternating (111) layers, 1.8 Å apart.", "This is the lowest state found from six collinear starts. The list's distances and energies, per V, are from rougher runs with fewer k-points, on the structure relaxed from parallel spins. With the two compared states relaxed and with the full k-points, this state lies 29 meV per V below parallel spins. The list leaves out further states, from +21 up."]}}